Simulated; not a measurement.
{"formula": "MgFeRuP2", "space_group": "I-4m2", "property": "orbital make-up of the electronic states", "method": {"name": "r²SCAN, with Löwdin's projections of the states", "program": "our DFT code", "known_error": "In our tests on 61 crystals, our DFT code and VASP agreed within 0.05 eV on a centre and 1 point on a share nine times in ten, but another choice of orbitals often changes a share by 10 to 60% of itself, and typically moves a centre by 0.1 eV, or by 0.3 for an early metal's d and 0.7 for a metal's p."}, "notes": ["Our DFT code projects the states on free atoms' orbitals, made orthogonal by Löwdin's method, and our own script averages over energy, so counts and shares are approximate.", "A shell's centre is the mean energy of the middle 80% of its filled states, over all its element's atoms, and its marks are the means around their 10% and 90% points. Its count includes its share of the bonds, so a formally empty shell has one too.", "Energies are from the Fermi level, and states are counted down to −12 eV, or −17 for P 3p. A shell may have gaps between its marks, so its centre is a mean and needn't be a level. Weight in a distant band can pull a mark far out, and the centre too.", "Densities of states are of both spins, and are converged to about 5%, except beside narrow peaks and in dips. Those at the Fermi level are averaged over about 0.1 eV, so beside a steep edge they take in its tail.", "The rest of the states lies in shells that aren't named, such as most elements' outer s, or in no orbital, as between the atoms. Most metals' empty p shells aren't projected on, so their neighbours' counts and shares take in part of that weight.", "The remaining notes are on the crystal's structure and ground state.", "r²SCAN puts the magnetic metals Cr, Fe and Co too low in energy beside many of their compounds, so one that has been made can seem unstable, most of all where that element is among its competing phases.", "r²SCAN can give a metal moments that are too large, or that the real one lacks, and can choose the wrong order."], "structure": {"cell": {"a": 3.918, "c": 9.083}, "sites": [["Mg", "2a", 0, 0, 0], ["Fe", "2c", 0, 0.5, 0.25], ["Ru", "2d", 0, 0.5, 0.75], ["P", "4e", 0, 0, 0.3764]], "relaxed_in": "r²SCAN", "starting_structure": "a calculated one from the Alexandria database"}, "values": {"filled_shells": {"Fe 3d": {"electrons_per_atom": 7.1, "centre_eV": -2.09, "lower_mark_eV": -4.6, "upper_mark_eV": -0.6}, "Ru 4d": {"electrons_per_atom": 7.6, "centre_eV": -3.49, "lower_mark_eV": -6.5, "upper_mark_eV": -1.0}, "P 3p": {"electrons_per_atom": 3.7, "centre_eV": -5.5, "lower_mark_eV": -8.2, "upper_mark_eV": -2.5}}, "states_at_the_fermi_level_per_eV_per_atom": 0.49, "mean_states_per_eV_per_atom_in_ranges_from_the_fermi_level": {"−1.5 to 0 eV": 0.64, "−0.3 to 0 eV": 0.48, "0 to 0.3 eV": 0.38, "0 to 1.5 eV": 0.44}, "shares_at_the_fermi_level_percent": {"Fe 3d": 44, "Ru 4d": 22, "P 3p": 12, "the rest": 22}, "states_at_the_fermi_level_per_eV_per_atom_of_its_element": {"Fe 3d": 1.08, "Ru 4d": 0.54, "P 3p": 0.14}}, "ground_state": {"method": "r²SCAN", "program": "our DFT code", "energy_above_hull_meV_per_atom": 78, "magnetic_order": "antiferromagnetic"}, "notes_on_the_results": {"notes": ["Within 1.5 eV of the Fermi level the density of states, per eV and atom and averaged over about 0.1 eV, is highest (0.87) at −0.85 eV. Within 1.5 eV of the Fermi level it is lowest (0.32) at +1.15 eV."]}, "run_times": {"this_property": ["Our DFT code, r²SCAN single point with density of states (10 atoms, 10×10×10 k-mesh, 18×18×18 k-mesh for the density of states, spin-polarised): 3.0 min on 16 vCPUs (AMD EPYC)."]}}